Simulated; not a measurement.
{"formula": "In3Sn2GeTe6", "space_group": "C2/m", "property": "relaxed structure and formation energy", "method": {"name": "r²SCAN+rVV10", "program": "dft"}, "notes": ["A learned potential took the relaxation's first steps, and DFT finished it. No distortion of lower symmetry was looked for, except any that an order of spins or orbitals brings, so the crystal may be unstable against one.", "The values with spin–orbit coupling rest on a further run, with no atom moved. All the others leave it out.", "The hull is built from a list of measured and predicted phases of these elements, in the same method. Most of those were relaxed by a learned potential and then loosely by DFT, which in a few left the potential's cell as it was.", "The states at the Fermi level are averaged over about 0.1 eV.", "A label such as In1 counts that element's sites, in the structure's order.", "The formation energy is relative to fcc In, grey Sn, diamond Ge and trigonal Te.", "Our list of phases has no other structure of this formula, so none was compared."], "structure": {"cell": {"a": 19.123, "b": 4.366, "c": 8.789, "beta": 103.54}, "sites": [["In", "2a", 0, 0, 0], ["In", "4i", 0.3323, 0, 0.6665], ["Sn", "4i", 0.3354, 0, 0.1698], ["Ge", "2c", 0, 0, 0.5], ["Te", "4i", 0.1631, 0, 0.5784], ["Te", "4i", 0.1669, 0, 0.0856], ["Te", "4i", 0.498, 0, 0.7389]], "relaxed_in": "r²SCAN+rVV10", "before_relaxation": {"source": "a calculated one from the Alexandria database", "space_group": "C2/m", "cell": {"a": 19.303, "b": 4.44, "c": 8.936, "beta": 104.14}, "sites": [["In", "2a", 0, 0, 0], ["In", "4i", 0.3317, 0, 0.6664], ["Sn", "4i", 0.3354, 0, 0.1696], ["Ge", "2c", 0, 0, 0.5], ["Te", "4i", 0.163, 0, 0.58], ["Te", "4i", 0.167, 0, 0.0849], ["Te", "4i", 0.4974, 0, 0.7356]]}}, "values": {"formation_energy_eV_per_atom": -0.273, "energy_above_hull_meV_per_atom": 70, "cohesive_energy_eV_per_atom": 3.1, "band_gap_eV": 0.0, "states_at_fermi_level_per_eV_per_atom": 0.4, "unenhanced_sommerfeld_coefficient_mJ_per_K2_per_mol_of_atoms": 0.93, "density_g_per_cm3": 6.61, "volume_Å3_per_atom": 29.72, "magnetic_order": "none", "formation_energy_with_spin_orbit_eV_per_atom": -0.266, "band_gap_with_spin_orbit_eV": 0.0, "states_at_fermi_level_with_spin_orbit_per_eV_per_atom": 0.39, "dimensions_of_bonding": 3, "is_polar": false, "nearest_neighbours_Å": {"Ge–Te": 3.03, "In–Te": 3.08, "Sn–Te": 3.1}, "neighbours": {"In1": "6 Te (2 at 3.10 and 4 at 3.16 Å) [InTe₆ octahedron]", "In2": "6 Te (5 at 3.08 and 1 at 3.15 Å) [InTe₆ octahedron]", "Sn": "6 Te (3 at 3.10, 2 at 3.12 and 1 at 3.13 Å) [SnTe₆ octahedron]", "Ge": "6 Te (2 at 3.03 and 4 at 3.04 Å) [GeTe₆ octahedron]", "Te1": "1 Ge at 3.03 Å, 3 In (2 at 3.08 and 1 at 3.15 Å) and 2 Sn at 3.10 Å", "Te2": "3 In (2 at 3.08 and 1 at 3.10 Å) and 3 Sn (2 at 3.12 and 1 at 3.13 Å)", "Te3": "2 Ge at 3.04 Å, 3 In (1 at 3.08 and 2 at 3.16 Å) and 1 Sn at 3.10 Å"}, "lowest_mixture_of_other_formulas": [{"formula": "In7Te10", "space_group": "R32", "share_of_atoms": 0.472, "formation_energy_eV_per_atom": -0.424, "structure_is_from": "the Materials Project"}, {"formula": "SnTe", "space_group": "Fm-3m", "share_of_atoms": 0.333, "formation_energy_eV_per_atom": -0.283, "structure_is_from": "the Materials Project"}, {"formula": "InTe", "space_group": "R3m", "share_of_atoms": 0.111, "formation_energy_eV_per_atom": -0.439, "structure_is_by_analogy": true}, {"formula": "Ge", "share_of_atoms": 0.083}], "energy_above_that_mixture_meV_per_atom": 70}, "notes_on_the_results": {"notes": ["Through its 6 Te, In1 shares edges with 6 In, 4 Sn and 2 Ge, and corners with 2 Sn and 4 Ge. Through its 6 Te, In2 shares edges with 6 In, 4 Sn and 2 Ge, and corners with 5 Sn and 1 Ge. Through its 6 Te, Sn shares edges with 6 In, 4 Sn and 2 Ge, and corners with 6 In. Through its 6 Te, Ge shares edges with 6 In, 4 Sn and 2 Ge, and corners with 6 In.", "No lower state came from starting with parallel or opposed spins."], "on_the_method": {"known_error": "On compounds with a large volume per atom in our tests, it missed measured formation enthalpies by 0.06 eV per atom and volumes by 1.7% on average. Its competing phases and elements may have used any of our builds. Put on one zero, their energies agreed within 0.13 meV per atom in nine of ten, but about one magnetic run in fifty ended in another state."}}, "run_times": {"relaxation_and_ground_state": ["The learned potential PET-MAD, first guess at the structure, which DFT may not use (12 atoms): 12 s on 4 vCPUs (Intel Xeon).", "r²SCAN+rVV10 single point (12 atoms, 24 k-points, spin-polarised): 16 s on 4 vCPUs (AMD EPYC).", "r²SCAN+rVV10 single point, 11 runs: from 7 s (12 atoms, 108 k-points, light settings) to 27 s (24 atoms, 54 k-points, spin-polarised, light settings) on 16 vCPUs (AMD EPYC), summing to 2.6 min.", "r²SCAN+rVV10 relaxation, 2 runs (12 atoms): 21 s (120 k-points, 6 steps) and 32 s (288 k-points, 5 steps) on 16 vCPUs (AMD EPYC).", "r²SCAN+rVV10 single point with band energies (12 atoms, 135 k-points, bands at 196 k-points): 17 s on 16 vCPUs (AMD EPYC).", "r²SCAN+rVV10 single point with density of states (12 atoms, 80 k-points, 640-point k-mesh for the density of states): 19 s on 16 vCPUs (AMD EPYC).", "r²SCAN+rVV10+SOC single point with density of states (12 atoms, 80 k-points, 640-point k-mesh for the density of states): 68 s on 16 vCPUs (AMD EPYC).", "Together these used 85 vCPU-minutes."]}}